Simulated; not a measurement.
{"formula": "Ba2YInTe5", "space_group": "Cmc2_1", "property": "relaxed structure and ground state", "method": {"name": "r²SCAN+rVV10", "program": "dft", "spin_orbit_shift_from": {"band gap": "r²SCAN+rVV10+SOC", "formation energy": "r²SCAN+rVV10+SOC"}, "in_general": "The crystal is relaxed with density functional theory in a plane-wave PAW code, using r²SCAN+rVV10, with spin. That is r²SCAN, a meta-GGA functional, with the nonlocal rVV10 term for dispersion forces. DFT starts from a learned potential's guess (PET-MAD or PET-OMat) where that lies near the starting structure, and from the starting structure too where the guess goes far. A few collinear magnetic orders are tried wherever a moment survives, and the relaxation keeps the starting symmetry unless such an order lowers it. All this is at 0 K, for perfectly ordered crystals, without zero-point energy, spin–orbit coupling or a Hubbard U."}, "values": {"volume_Å3_per_atom": 36.23, "density_g_per_cm3": 5.68, "formation_energy_eV_per_atom": -1.572, "cohesive_energy_eV_per_atom": 4.23, "band_gap_eV": 1.06, "least_direct_gap_eV": 1.06, "formation_energy_with_spin_orbit_eV_per_atom": -1.565, "band_gap_with_spin_orbit_eV": 0.82, "magnetic_order": "none"}, "structure": {"cell": {"a": 4.545, "b": 20.228, "c": 14.189}, "sites": [["Ba", "4a", 0, 0.1191, 0], ["Ba", "4a", 0, 0.1304, 0.3663], ["Y", "4a", 0, 0.2088, 0.6642], ["In", "4a", 0, 0.444, 0.249], ["Te", "4a", 0, 0.049, 0.6316], ["Te", "4a", 0, 0.2922, 0.0207], ["Te", "4a", 0, 0.3097, 0.3174], ["Te", "4a", 0, 0.3563, 0.681], ["Te", "4a", 0, 0.4956, 0.921]], "relaxed_in": "r²SCAN+rVV10", "starting_structure": "a measured one from the Crystallography Open Database", "before_relaxation": {"space_group": "Cmc2_1", "cell": {"a": 4.514, "b": 20.087, "c": 14.093}, "sites": [["Ba", "4a", 0, 0.119, 0], ["Ba", "4a", 0, 0.1306, 0.3666], ["Y", "4a", 0, 0.2092, 0.6642], ["In", "4a", 0, 0.4444, 0.2483], ["Te", "4a", 0, 0.0492, 0.6314], ["Te", "4a", 0, 0.292, 0.0205], ["Te", "4a", 0, 0.31, 0.3173], ["Te", "4a", 0, 0.3569, 0.6813], ["Te", "4a", 0, 0.4957, 0.9205]]}}, "measured": ["Measured at 153 K: a = 4.514 Å, b = 20.087 Å and c = 14.093 Å (Yin et al., Inorganic Chemistry, 2012; COD 4330894). The relaxed volume is 2.1% larger. In the measured cell, the relaxed fractional coordinates put every atom within 0.02 Å of its measured place."], "notes_on_the_results": {"notes": ["Relaxed Ba₂YInTe₅: space group Cmc2_1, 18 atoms in the primitive cell, 36.23 Å³ per atom, 5.68 g/cm³", "Neighbours: Ba1 and Ba2 have 8 Te at 3.47 to 4.11 Å [more Te from 4.93 Å]. Y has 6 Te at 2.99 to 3.27 Å [YTe₆ octahedron, angles 84 to 96°]. In has 4 Te (1 at 2.73, 2 at 2.82 and 1 at 2.89 Å) [InTe₄, with angles of 97, 104, 107 and 120°]. Te1 has 2 In at 2.82 Å (107° apart), 1 Y at 3.27 Å and 2 Ba at 3.88 and 4.11 Å. Te2 has 2 Y at 3.05 Å (96° apart) and 3 Ba (1 at 3.51 and 2 at 3.52 Å). Te3 has 1 In at 2.89 Å, 2 Y at 3.17 Å and 3 Ba (1 at 3.69 and 2 at 3.73 Å). Te4 has 1 Y at 2.99 Å and 4 Ba (2 at 3.47 and 2 at 3.49 Å). Te5 has 1 In at 2.73 Å and 4 Ba (2 at 3.50 and 2 at 3.56 Å).", "Formation energy: −1.572 eV per atom, from bcc Ba (space group Im-3m), hcp Y (space group P6_3/mmc, ferromagnetic in r²SCAN+rVV10, unlike the real metal; the moments lower it by about 40 meV per atom), fcc In (space group Fm-3m) and trigonal Te (space group P3_121).", "Magnetism: no moments survive from a start with parallel spins.", "Band gap (r²SCAN+rVV10): 1.06 eV, direct, at Γ.", "Band gap in r²SCAN+rVV10, with spin–orbit coupling: 0.82 eV, against 1.06 eV without it. With it the gap is direct, or nearly so.", "In r²SCAN+rVV10 the coupling raises the formation energy by 0.007 eV per atom, to −1.565."]}, "run_times": {"this_calculation": ["r²SCAN+rVV10 single point, 2 runs (18 atoms): 16 s (10 k-points) and 68 s (20 k-points, spin-polarised) on 4 vCPUs.", "r²SCAN+rVV10 relaxation, 2 runs (18 atoms): 84 s (20 k-points, 7 steps) and 2.9 min (81 k-points, 4 steps) on 4 vCPUs (Intel Xeon).", "r²SCAN+rVV10 single point with band energies, 2 runs (18 atoms, 20 k-points): 46 s (bands at 26 k-points) and 65 s (bands at 4 k-points) on 4 vCPUs.", "r²SCAN+rVV10+SOC single point with band energies (18 atoms, 10 k-points, bands at 8 k-points): 80 s on 4 vCPUs (AMD EPYC 9R45).", "r²SCAN+rVV10+SOC single point with band energies (18 atoms, 10 k-points, with a search for the band edges over many further k-points): 5 s on one H100 GPU.", "Together these used 36 vCPU-minutes and 5 s of an H100."]}}